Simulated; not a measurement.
{"formula": "Sc4C2BiSb", "space_group": "P-6m2", "property": "orbital make-up of the electronic states", "method": {"name": "r²SCAN, with Löwdin's projections of the states", "program": "our DFT code", "known_error": "In our tests on 61 crystals, our DFT code and VASP agreed within 0.05 eV on a centre and 1 point on a share nine times in ten, but another choice of orbitals often changes a share by 10 to 60% of itself, and typically moves a centre by 0.1 eV, or by 0.3 for an early metal's d and 0.7 for a metal's p."}, "notes": ["Our DFT code projects the states on free atoms' orbitals, made orthogonal by Löwdin's method, and our own script averages over energy, so counts and shares are approximate.", "A shell's centre is the mean energy of the middle 80% of its filled states, over all its element's atoms, and its marks are the means around their 10% and 90% points. Its count includes its share of the bonds, so a formally empty shell has one too.", "Energies are from the Fermi level, and states are counted down to −17 eV. A shell may have gaps between its marks, so its centre is a mean and needn't be a level. Weight in a distant band can pull a mark far out, and the centre too.", "Densities of states are of both spins, and are converged to about 5%, except beside narrow peaks and in dips. Those at the Fermi level are averaged over about 0.1 eV, so beside a steep edge they take in its tail.", "The rest of the states lies in shells that aren't named, such as most elements' outer s, or in no orbital, as between the atoms. Most metals' empty p shells aren't projected on, so their neighbours' counts and shares take in part of that weight.", "The d shell of Sc is wide enough to take in part of the neighbours' states, so its weight in the filled states and at the Fermi level can be too high.", "These states are calculated without spin–orbit coupling, which would split Bi 6p and Sb 5p."], "structure": {"cell": {"a": 3.437, "c": 14.392}, "sites": [["Sc", "2g", 0, 0, 0.338], ["Sc", "2h", "1/3", "2/3", 0.173], ["C", "2i", "2/3", "1/3", 0.2537], ["Bi", "1a", 0, 0, 0], ["Sb", "1d", "1/3", "2/3", 0.5]], "relaxed_in": "r²SCAN", "starting_structure": "a calculated one from the Open Quantum Materials Database"}, "values": {"filled_shells": {"Sc 3d": {"electrons_per_atom": 1.8, "centre_eV": null, "lower_mark_eV": null, "upper_mark_eV": -0.7}, "C 2p": {"electrons_per_atom": 3.5, "centre_eV": -2.32, "lower_mark_eV": -3.7, "upper_mark_eV": -1.7}, "Bi 6s": {"electrons_per_atom": 1.8, "centre_eV": -11.45, "lower_mark_eV": -13.1, "upper_mark_eV": -7.6}, "Bi 6p": {"electrons_per_atom": 3.6, "centre_eV": -3.21, "lower_mark_eV": null, "upper_mark_eV": -1.1}, "Sb 5s": {"electrons_per_atom": 1.7, "centre_eV": -9.7, "lower_mark_eV": -11.5, "upper_mark_eV": -6.0}, "Sb 5p": {"electrons_per_atom": 3.6, "centre_eV": -3.15, "lower_mark_eV": null, "upper_mark_eV": -1.1}}, "states_at_the_fermi_level_per_eV_per_atom": 0.27, "mean_states_per_eV_per_atom_in_ranges_from_the_fermi_level": {"−1.5 to 0 eV": 0.19, "−0.3 to 0 eV": 0.31, "0 to 0.3 eV": 0.28, "0 to 1.5 eV": 0.48}, "shares_at_the_fermi_level_percent": {"Sc 3d": 70, "Bi 6p": 12, "Sb 5p": 11, "C 2p": 1, "Bi 6s": 1, "the rest": 4}, "states_at_the_fermi_level_per_eV_per_atom_of_its_element": {"Sc 3d": 0.38, "C 2p": 0.014, "Bi 6s": 0.012, "Bi 6p": 0.25, "Sb 5s": 0.01, "Sb 5p": 0.25}}, "ground_state": {"method": "r²SCAN", "program": "our DFT code", "energy_above_hull_meV_per_atom": 2, "magnetic_order": "none"}, "notes_on_the_results": {"notes": ["Part of Sc 3d lies far down, among the s bands, which pull its lower mark down to −7.7 eV, and can pull its centre too, which comes out at −2.55 eV, so neither is given as a value.", "Part of Bi 6p lies far down, among the s bands, which pull its lower mark down to −5.9 eV, so that isn't given as a value.", "Part of Sb 5p lies far down, among the s bands, which pull its lower mark down to −5.8 eV, so that isn't given as a value.", "Within 1.5 eV of the Fermi level the density of states, per eV and atom and averaged over about 0.1 eV, is highest (0.75) at +0.65 eV. Within 1.5 eV of the Fermi level it is lowest (0.15) at −1.00 eV."]}, "run_times": {"this_property": ["Our DFT code, r²SCAN single point with density of states (8 atoms, 432 k-points, 2,420-point k-mesh for the density of states): 57 s on 4 vCPUs (AMD EPYC)."]}}